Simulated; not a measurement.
{"formula": "ScAl7N8", "space_group": "Cm", "property": "a dopant's or impurity's charge states, levels and formation energy", "of": {"defect": "Sb on Al's site", "site": ["Al", "2a", 0.5068, 0, 0.0055]}, "series": ["Guests on Al's site in ScAl7N8 (Cm)", "Sb on Al's site in different crystals"], "results": {"r²SCAN": {"method": {"name": "r²SCAN supercell at one k-point, searched from several starting structures in PBEsol, corrected for its size, and set against HSE06's band edges, with the energies of the states that are stable or nearly so from a larger supercell of 128 atoms", "program": "VASP 6.6.1 for the supercells and the alignment of the band edges, and our DFT code for the host's permittivities, gap in HSE06 and competing phases, with our own scripts for the search, the relaxations and the size correction", "known_error": "As it's run here, against 16 measured levels of s and p elements on a site (12 in Si or Ge), this method was 0.09 eV off on average, or 7% of the gap (34% at worst), where guessing mid-gap is 31% off. That passed our mark. It gave no value for 2 more. The tests of the method as it's run here weren't blind: the calculation, and our rules for which values count, were refined after results on those cases had been seen, though nothing was fitted to them. Formation energies were checked only for 8 interstitial 3d metals in Si, and were 0.43 eV (16%) from measured ones on average, and mostly too low.", "formation_energies": "They are VASP's, all lowered by 0.04 eV, which is our DFT code's difference from it on single points at a charge of +2, each with its own elements. That is because VASP's PAW files here are lighter."}, "values": {"host_band_gap_in_HSE06_eV": 5.35, "stable_charges": [2, 1, 0, -1, -2], "transition_levels": [{"charges": "+2/+1", "above_valence_band_eV": 2.92, "below_conduction_band_eV": 2.42}, {"charges": "+1/0", "above_valence_band_eV": 3.04, "below_conduction_band_eV": 2.3}, {"charges": "0/-1", "above_valence_band_eV": 4.26, "below_conduction_band_eV": 1.08}, {"charges": "-1/-2", "above_valence_band_eV": 4.52, "below_conduction_band_eV": 0.83}], "formation_energy_with_fermi_level_at_valence_band_top_eV": {"+2": -1.67, "+1": 1.25, "0": 4.3, "-1": 8.56, "-2": 13.07, "-3": 18.62, "-4": 24.11}, "formation_energy_with_fermi_level_in_mid_gap_eV": 3.68, "growth_for_these_energies": {"favours_the_defect": "most", "chemical_potentials_from_elements_at_0_K_eV": {"Sb": 0.0, "Al": -2.23}, "in_equilibrium_with": ["the phases into which the crystal would decompose, in its place", "N₂ gas at 1000 K and 1 bar", "elemental Sb", "solid AlN from the Materials Project"]}, "unpaired_electrons": {"+2": 0, "+1": 1, "0": 0, "-1": 1, "-2": 0}, "capture_of_a_carrier": {"charge_before": 1, "captures": "hole", "zero_phonon_line_eV": 2.92, "relaxation_energy_eV": 1.03, "mean_phonon_energy_meV": 64, "huang_rhys_factor": 16.1, "classical_barrier_to_nonradiative_capture_eV": 0.87, "emission_peak_if_radiative_eV": 1.89, "emission_width_at_300_K_eV": 0.66}, "further_charges_may_be_stable": true}, "bader_charges": {"method": "Bader's partition of r²SCAN's density in our DFT code, on VASP's structures and spins, in units of e. They are usually much smaller than formal charges.", "by_the_cell's_charge": {"+2": {"guest": 2.36, "atom_that_it_replaces": 2.5, "nearest_neighbours": [{"element": "N", "count": 4, "mean_charge": -2.04, "in_the_perfect_crystal": -2.42}]}, "+1": {"guest": 1.83, "atom_that_it_replaces": 2.5, "nearest_neighbours": [{"element": "N", "count": 4, "mean_charge": -2.08, "in_the_perfect_crystal": -2.42}]}, "0": {"guest": 1.47, "atom_that_it_replaces": 2.5, "nearest_neighbours": [{"element": "N", "count": 3, "mean_charge": -2.11, "in_the_perfect_crystal": -2.39}]}, "−1": {"guest": 0.95, "atom_that_it_replaces": 2.5, "nearest_neighbours": [{"element": "N", "count": 4, "mean_charge": -2.19, "in_the_perfect_crystal": -2.42}]}, "−2": {"guest": 0.41, "atom_that_it_replaces": 2.5, "nearest_neighbours": [{"element": "N", "count": 3, "mean_charge": -2.23, "in_the_perfect_crystal": -2.44}]}}}, "second_code": {"method": "Our DFT code repeated the stable states in r²SCAN as single points on VASP's structures and spins, with its own PAW files and its own energies of the elements. It then searched each for a lower electronic state, with the spin free and the atoms held. The structures, the band edges, any change in a larger supercell and any hydrogen-like estimate are taken from the first calculation, so those aren't checked.", "levels_above_valence_band": {"(+2/+1)": {"VASP_eV": 2.92, "dft_eV": 2.96, "difference_as_percent_of_the_gap": 0.7}, "(+1/0)": {"VASP_eV": 3.04, "dft_eV": 3.04, "difference_as_percent_of_the_gap": -0.2}, "(0/−1)": {"VASP_eV": 4.26, "dft_eV": 4.27, "difference_as_percent_of_the_gap": 0.2}, "(−1/−2)": {"VASP_eV": 4.52, "difference_as_percent_of_the_gap": -0.4}}, "formation_energy_from_the_elements_in_mid_gap": {"VASP_eV": 5.94, "dft_eV": 5.9, "difference_as_percent": -0.7}, "search_by_charge": {"+2": "It found no state more than 0.05 eV lower.", "+1": "It found no state more than 0.05 eV lower.", "0": "It found no state more than 0.05 eV lower.", "−1": "It found no state more than 0.05 eV lower.", "−2": "It found no state more than 0.05 eV lower."}}, "g0w0": {"method": "Our DFT code ran G₀W₀ from r²SCAN, without spin–orbit coupling, on the host's own cell, with a k-mesh of 3×3×3, and on the defect's closed shells, with the supercell's 64 sites and one k-point. A closed shell's quasiparticle gives the level with the atoms held, and our own code corrects that for the cell's size, taking its charge as a point. VASP's energy of the relaxation that follows is added where an electron leaves, and subtracted where one arrives. A level that takes several electrons at once is the mean of its steps. These levels weren't converged in the cell's size or checked against measurements, and a d or f level can depend strongly on the functional from which G₀W₀ starts.", "host's_gap_eV": 5.98, "levels": {"(+2/+1)": {"r²SCAN's_level_as_percent_of_HSE06's_gap": 55, "G₀W₀'s_level_above_its_valence_band_eV": 3.17, "as_percent_of_its_gap": 53, "steps": [{"from_charge": 2, "to_charge": 1, "G₀W₀'s_level_with_the_atoms_held_eV": 4.08, "r²SCAN's_relaxation_energy_eV": 0.93, "change_in_a_larger_supercell_eV": 0.03}]}, "(+1/0)": {"r²SCAN's_level_as_percent_of_HSE06's_gap": 57, "G₀W₀'s_level_above_its_valence_band_eV": 3.16, "as_percent_of_its_gap": 53, "steps": [{"from_charge": 0, "to_charge": 1, "G₀W₀'s_level_with_the_atoms_held_eV": 2.29, "r²SCAN's_relaxation_energy_eV": 0.78, "change_in_a_larger_supercell_eV": 0.1}]}, "(0/−1)": {"r²SCAN's_level_as_percent_of_HSE06's_gap": 80, "G₀W₀'s_level_above_its_valence_band_eV": 4.55, "as_percent_of_its_gap": 76, "steps": [{"from_charge": 0, "to_charge": -1, "G₀W₀'s_level_with_the_atoms_held_eV": 5.42, "r²SCAN's_relaxation_energy_eV": 0.85, "change_in_a_larger_supercell_eV": -0.01}]}, "(−1/−2)": {"r²SCAN's_level_as_percent_of_HSE06's_gap": 84, "G₀W₀'s_level_above_its_valence_band_eV": 4.69, "as_percent_of_its_gap": 78, "steps": [{"from_charge": -2, "to_charge": -1, "G₀W₀'s_level_with_the_atoms_held_eV": 3.62, "r²SCAN's_relaxation_energy_eV": 0.88, "change_in_a_larger_supercell_eV": 0.19}]}}}}, "HSE06": {"method": {"name": "HSE06 supercell at one k-point, with the atoms relaxed from where r²SCAN left them after a search in PBEsol, and corrected for its size, with r²SCAN's changes of energy in a larger supercell of 128 atoms", "program": "Our DFT code, after the semilocal runs in VASP 6.6.1, with our own scripts for the search, the relaxations and the size correction", "known_error": "As it's run here, against 18 measured levels of s and p elements on a site (13 in Si or Ge), this method was 0.08 eV off on average, or 9% of the gap (36% at worst), and mostly too high, where guessing mid-gap is 32% off. That passed our mark. The tests of the method as it's run here weren't blind: the calculation, and our rules for which values count, were refined after results on those cases had been seen, though nothing was fitted to them."}, "values": {"host_band_gap_eV": 5.35, "stable_charges": [2, 0, -1, -2], "further_charges_may_be_stable": true, "transition_levels": [{"charges": "+2/0", "above_valence_band_eV": 2.99, "below_conduction_band_eV": 2.36}, {"charges": "0/-1", "above_valence_band_eV": 4.27, "below_conduction_band_eV": 1.07}, {"charges": "-1/-2", "above_valence_band_eV": 4.36, "below_conduction_band_eV": 0.99}]}}, "DD-RSH-CAM": {"method": {"name": "DD-RSH-CAM supercell at one k-point, with the atoms relaxed from where r²SCAN left them after a search in PBEsol, and corrected for its size, with r²SCAN's changes of energy in a larger supercell of 128 atoms", "program": "Our DFT code, after the semilocal runs in VASP 6.6.1, with our own scripts for the search, the relaxations and the size correction", "known_error": "As it's run here, against 16 measured levels of s and p elements on a site (13 in Si or Ge), this method was 0.10 eV off on average, or 10% of the gap (42% at worst), and mostly too high, where guessing mid-gap is 31% off. That passed our mark. It gave no value for 2 more. The tests of the method as it's run here weren't blind: the calculation, and our rules for which values count, were refined after results on those cases had been seen, though nothing was fitted to them."}, "values": {"host_band_gap_eV": 6.0, "stable_charges": [2, 0, -1, -2, -4], "further_charges_may_be_stable": true, "transition_levels": [{"charges": "+2/0", "above_valence_band_eV": 3.56, "below_conduction_band_eV": 2.44}, {"charges": "0/-1", "above_valence_band_eV": 4.82, "below_conduction_band_eV": 1.18}, {"charges": "-1/-2", "above_valence_band_eV": 4.91, "below_conduction_band_eV": 1.1}, {"charges": "-2/-4", "above_valence_band_eV": 5.91, "below_conduction_band_eV": 0.09}]}}}, "formation_energy_from_the_elements_in_mid_gap": {"about": "The guest comes from its element at 0 K, and any atom that it replaces returns to its own, so no compound limits their chemical potentials. The Fermi level is in the middle of HSE06's gap, and each method has its own lowest charge there. The elements have r²SCAN's structures and magnetic orders in each method, but for weak moments and moves worth under 0.05 eV, and any change that r²SCAN found in a larger supercell is added in each. Unless it's noted otherwise, the r²SCAN and rev-vdW-DF2 values are VASP's, shifted by our DFT code's difference from it on single points in r²SCAN. The HSE06 value comes from the same code and supercells as its levels, with no dispersion forces. The rev-vdW-DF2 value comes from single points in VASP on r²SCAN's structures and spins, at each charge within 0.5 eV of the lowest in r²SCAN. HSE06's and rev-vdW-DF2's formation energies haven't been checked against measurements.", "r²SCAN": {"program": "VASP, shifted towards our DFT code", "charge": 2, "energy_eV": 5.9}, "HSE06": {"program": "our DFT code", "charge": 2, "energy_eV": 5.88, "by_charge_with_fermi_level_at_valence_band_top_eV": {"+2": 0.53, "0": 6.51, "−1": 10.78, "−2": 15.14}}, "rev-vdW-DF2": {"program": "VASP, shifted towards our DFT code", "charge": 2, "energy_eV": 6.0}, "agreement": {"on_the_sign": "they agree", "spread_eV": 0.12, "spread_as_percent_of_the_mean_size": 2}}, "explaining_quantities": {"about": "These are for the first supercell, and the charges that came out stable, except those whose energy is only an estimate. Each functional relaxes from the last one's structure, and stops once it's predicted to gain under 8 meV more (16 in r²SCAN, after its first step), so distances may be a few hundredths of an Å off its own minimum, or still the last one's. One k-point can split bonds that should be equal, by as much as 6% for a soft centre in a narrow gap, and so a splitting of that size doesn't show a real distortion. A guest's move off its site may be false too. Orbitals are Kohn–Sham ones at the supercell's one k-point, which misses the band edges, and count from that functional's own valence-band top with no correction for the cell's charge, so they aren't transition levels. The nearest atoms needn't all be bonded.", "host_band_edges_on_r²SCAN's_structure_with_the_mean_potentials_aligned": {"r²SCAN": {"valence_band_top_eV": 0.0, "conduction_band_bottom_eV": 4.67}, "HSE06": {"valence_band_top_eV": -0.62, "conduction_band_bottom_eV": 4.72}}, "host_static_permittivity_in_r²SCAN_principal_values": [8.4, 8.5, 10.1], "r²SCAN": {"moments_and_shares": "within VASP's atomic spheres", "nearest_atoms_of_the_replaced_atom_Å": {"N": [1.87, 1.87, 1.93, 1.95]}, "by_charge": {"+2": {"no_atom_moved_in_this_functional": true, "nearest_atoms_Å": {"N": [1.98, 1.98, 2.02, 2.05]}, "guest_off_its_site_Å": 0.04, "largest_move_of_a_host_atom_Å": 0.11, "the_cell's_moment_μB": 0, "highest_filled_orbital": {"eV": -0.17, "percent_on_the_guest": 0}, "lowest_empty_orbital": {"eV": 3.41, "percent_on_the_guest": 27}}, "+1": {"no_atom_moved_in_this_functional": true, "nearest_atoms_Å": {"N": [2.05, 2.05, 2.15, 2.25]}, "guest_off_its_site_Å": 0.06, "largest_move_of_a_host_atom_Å": 0.32, "the_cell's_moment_μB": 1, "moment_on_the_guest_μB": 0.15, "highest_filled_orbital": {"eV": 2.24, "percent_on_the_guest": 26}, "lowest_empty_orbital": {"eV": 3.17, "percent_on_the_guest": 25}}, "0": {"no_atom_moved_in_this_functional": true, "nearest_atoms_Å": {"N": [2.09, 2.09, 2.18, 2.61]}, "guest_off_its_site_Å": 0.05, "largest_move_of_a_host_atom_Å": 0.64, "the_cell's_moment_μB": 0, "highest_filled_orbital": {"eV": 2.1, "percent_on_the_guest": 22}, "lowest_empty_orbital": {"eV": 4.07, "percent_on_the_guest": 28}}, "-1": {"no_atom_moved_in_this_functional": true, "nearest_atoms_Å": {"N": [2.21, 2.24, 2.24, 2.51]}, "guest_off_its_site_Å": 0.22, "largest_move_of_a_host_atom_Å": 0.65, "the_cell's_moment_μB": 1, "moment_on_the_guest_μB": 0.15, "highest_filled_orbital": {"eV": 2.93, "percent_on_the_guest": 29}, "lowest_empty_orbital": {"eV": 3.89, "percent_on_the_guest": 29}}, "-2": {"nearest_atoms_Å": {"N": [2.2, 2.25, 2.42], "Sc": [2.83]}, "guest_off_its_site_Å": 0.42, "largest_move_of_a_host_atom_Å": 0.62, "the_cell's_moment_μB": 0, "highest_filled_orbital": {"eV": 2.57, "percent_on_the_guest": 32}, "lowest_empty_orbital": {"eV": 4.56, "percent_on_the_guest": 29}}}}, "HSE06": {"moments_and_shares": "Hirshfeld's and Voronoi's, in our DFT code", "nearest_atoms_of_the_replaced_atom_Å": {"N": [1.88, 1.88, 1.93, 1.96]}, "by_charge": {"+2": {"nearest_atoms_Å": {"N": [1.96, 1.96, 2.0, 2.02]}, "guest_off_its_site_Å": 0.03, "largest_move_of_a_host_atom_Å": 0.09, "the_cell's_moment_μB": 0, "highest_filled_orbital": {"eV": -0.2, "percent_on_the_guest": 0}, "lowest_empty_orbital": {"eV": 4.56, "percent_on_the_guest": 23}}, "0": {"nearest_atoms_Å": {"N": [2.05, 2.05, 2.15, 2.69]}, "guest_off_its_site_Å": 0.06, "largest_move_of_a_host_atom_Å": 0.71, "the_cell's_moment_μB": 0, "highest_filled_orbital": {"eV": 2.19, "percent_on_the_guest": 23}, "lowest_empty_orbital": {"eV": 4.93, "percent_on_the_guest": 25}}, "-1": {"nearest_atoms_Å": {"N": [2.18, 2.22, 2.22, 2.54]}, "guest_off_its_site_Å": 0.22, "largest_move_of_a_host_atom_Å": 0.64, "the_cell's_moment_μB": 1, "moment_on_the_guest_μB": 0.31, "highest_filled_orbital": {"eV": 3.27, "percent_on_the_guest": 30}, "lowest_empty_orbital": {"eV": 4.69, "percent_on_the_guest": 28}}, "-2": {"nearest_atoms_Å": {"N": [2.17, 2.24, 2.43], "Sc": [2.84]}, "guest_off_its_site_Å": 0.41, "largest_move_of_a_host_atom_Å": 0.63, "the_cell's_moment_μB": 0, "highest_filled_orbital": {"eV": 2.77, "percent_on_the_guest": 32}, "lowest_empty_orbital": {"eV": 5.38, "percent_on_the_guest": 23}}}}, "DD-RSH-CAM": {"moments_and_shares": "Hirshfeld's and Voronoi's, in our DFT code", "nearest_atoms_of_the_replaced_atom_Å": {"N": [1.87, 1.87, 1.94, 1.96]}, "by_charge": {"+2": {"nearest_atoms_Å": {"N": [1.95, 1.96, 2.0, 2.02]}, "guest_off_its_site_Å": 0.03, "largest_move_of_a_host_atom_Å": 0.08, "the_cell's_moment_μB": 0, "highest_filled_orbital": {"eV": -0.22, "percent_on_the_guest": 0}, "lowest_empty_orbital": {"eV": 5.51, "percent_on_the_guest": 22}}, "0": {"nearest_atoms_Å": {"N": [2.05, 2.05, 2.13, 2.73]}, "guest_off_its_site_Å": 0.07, "largest_move_of_a_host_atom_Å": 0.72, "the_cell's_moment_μB": 0, "highest_filled_orbital": {"eV": 2.32, "percent_on_the_guest": 25}, "lowest_empty_orbital": {"eV": 5.82, "percent_on_the_guest": 26}}, "-1": {"nearest_atoms_Å": {"N": [2.17, 2.21, 2.21, 2.58]}, "guest_off_its_site_Å": 0.22, "largest_move_of_a_host_atom_Å": 0.68, "the_cell's_moment_μB": 1, "moment_on_the_guest_μB": 0.31, "highest_filled_orbital": {"eV": 3.42, "percent_on_the_guest": 30}, "lowest_empty_orbital": {"eV": 5.56, "percent_on_the_guest": 28}}, "-2": {"nearest_atoms_Å": {"N": [2.17, 2.23, 2.44], "Sc": [2.84]}, "guest_off_its_site_Å": 0.41, "largest_move_of_a_host_atom_Å": 0.63, "the_cell's_moment_μB": 0, "highest_filled_orbital": {"eV": 2.94, "percent_on_the_guest": 33}, "lowest_empty_orbital": {"eV": 6.25, "percent_on_the_guest": 23}}, "-4": {"nearest_atoms_Å": {"N": [2.22, 2.7, 2.75], "Al": [2.79]}, "guest_off_its_site_Å": 0.48, "largest_move_of_a_host_atom_Å": 0.86, "the_cell's_moment_μB": 0, "highest_filled_orbital": {"eV": 3.2, "percent_on_the_guest": 36}, "lowest_empty_orbital": {"eV": 6.59, "percent_on_the_guest": 24}}}}}, "structure": {"host": {"relaxed_in": "r²SCAN", "relaxed_by": "our DFT code", "cell": {"a": 10.037, "b": 6.322, "c": 7.426, "beta": 132.42}, "sites": [["Sc", "2a", 0, 0, 0], ["Al", "2a", 0.0914, 0, 0.6677], ["Al", "2a", 0.5068, 0, 0.0055], ["Al", "2a", 0.5827, 0, 0.6645], ["Al", "4b", 0.2545, 0.253, 0.5017], ["Al", "4b", 0.3413, 0.2476, 0.1728], ["N", "2a", 0.2063, 0, 1.0004], ["N", "2a", 0.2828, 0, 0.6684], ["N", "2a", 0.7005, 0, 0.0034], ["N", "2a", 0.7621, 0, 0.6476], ["N", "4b", 0.0329, 0.2643, 0.1804], ["N", "4b", 0.4455, 0.2523, 0.5034]], "starting_structure": "an ordered model of a disordered alloy, made by putting other elements into a structure from the Materials Project or the Crystallography Open Database and relaxing it with the learned potential PET-OMat"}, "defect_in_r²SCAN": {"supercell_vectors_Å": [[-5.012, 6.322, 5.48], [5.012, 6.322, -5.48], [-5.026, 6.322, -5.484]], "the_16_nearest_atoms_from_the_guest_by_charge_Å": {"+2": [["N", -0.61, 1.57, 1.03], ["N", -0.62, -1.57, 1.03], ["N", -0.56, 0.0, -1.95], ["N", 2.05, 0.0, 0.0], ["N", -2.86, -0.01, -0.02], ["Al", -2.51, -0.01, -1.89], ["Al", -2.53, 1.6, 0.95], ["Al", -2.53, -1.61, 0.95], ["Al", 2.56, 0.0, -1.92], ["Al", 0.07, 1.57, 2.8], ["Al", 0.06, -1.59, 2.8], ["Sc", 0.01, 3.23, -0.03], ["Al", 2.61, 1.64, 0.96], ["Sc", 0.01, -3.23, -0.03], ["Al", 2.61, -1.65, 0.96], ["Al", 0.05, 1.65, -2.8]], "+1": [["N", -0.72, 1.56, 1.1], ["N", -0.72, -1.56, 1.1], ["N", -0.71, 0.0, -2.03], ["N", 2.25, 0.0, 0.06], ["N", -3.0, 0.0, 0.01], ["Al", 2.53, 0.0, -1.87], ["Sc", -0.06, 3.18, 0.03], ["Sc", -0.06, -3.18, 0.03], ["Al", -2.6, 0.0, -1.86], ["Al", -2.61, -1.58, 0.99], ["Al", -2.61, 1.58, 0.99], ["Al", -0.03, 1.64, -2.77], ["Al", -0.03, -1.64, -2.77], ["Al", 2.59, 1.64, 1.01], ["Al", 2.59, -1.65, 1.01], ["Al", -0.01, -1.58, 2.84]], "0": [["N", -0.77, -1.58, 1.13], ["N", -0.76, 1.59, 1.13], ["N", -0.73, 0.01, -2.06], ["N", 2.61, 0.01, 0.05], ["N", -2.99, 0.0, 0.01], ["Sc", -0.02, -3.14, 0.04], ["Sc", -0.02, 3.15, 0.04], ["Al", 2.6, 0.0, -1.84], ["Al", -2.6, 0.0, -1.86], ["Al", -0.01, -1.61, -2.76], ["Al", -0.01, 1.62, -2.76], ["Al", -2.63, -1.58, 0.99], ["Al", -2.63, 1.59, 0.99], ["Al", 0.01, -1.58, 2.82], ["Al", 0.01, 1.59, 2.82], ["Al", 2.67, -1.62, 1.0]], "-1": [["N", -0.88, 0.0, -2.03], ["N", -0.9, -1.55, 1.34], ["N", -0.9, 1.56, 1.34], ["N", 2.5, 0.0, 0.19], ["Al", 2.49, 0.0, -1.72], ["Sc", -0.13, -3.03, 0.19], ["Sc", -0.13, 3.04, 0.19], ["Al", -0.12, -1.62, -2.61], ["Al", -0.12, 1.63, -2.61], ["N", -3.14, 0.0, 0.13], ["Al", -2.72, 0.0, -1.73], ["Al", 2.56, -1.62, 1.14], ["Al", 2.56, 1.62, 1.14], ["Al", -2.73, -1.56, 1.15], ["Al", -2.73, 1.56, 1.15], ["Al", -0.12, -1.57, 2.99]], "-2": [["N", -0.96, -1.32, 1.48], ["N", -0.97, 0.2, -2.02], ["N", 2.4, 0.17, 0.31], ["Sc", -0.19, -2.81, 0.28], ["Al", -0.18, -1.44, -2.44], ["N", -1.11, 2.05, 1.67], ["Al", 2.42, 0.16, -1.61], ["Al", -0.22, 1.82, -2.49], ["Al", 2.48, -1.45, 1.27], ["Sc", -0.23, 3.14, 0.35], ["Al", -2.78, 0.2, -1.6], ["N", -3.2, 0.21, 0.27], ["Al", 2.46, 1.79, 1.27], ["Al", -2.78, -1.34, 1.29], ["N", 1.78, -1.43, -2.48], ["Al", -0.19, -1.36, 3.13]]}}}, "notes": {"on all the methods": ["Charges from +2 to −4 were calculated, in a supercell of 64 atoms whose images lie 9.8 Å apart. There, at one mean-value k-point, away from Γ, VASP relaxed 173 defect structures with PBEsol, and then, with r²SCAN, the best at each charge that the defect held. A relaxation stops, often at its first step in the second functional, once it is predicted to gain under 4 meV more in the first or 8 meV in the second (16 after its first step), and that gain is counted. One that runs out of steps may have up to 50 meV left. The size correction (after Kumagai and Oba) uses a static permittivity of 8.4 to 10.1 by axis. Of the structures in PBEsol, 52 began from random distortions on the reported site, at charges of +2, +1, 0, −1, −2, −3 and −4. Where PBEsol left other forms near the best there, the lowest few were relaxed in r²SCAN too. Last, 14 in PBEsol began from the best structure of a nearby charge. That stage found no clearly lower state that is counted. Since the first supercell's size can decide between close structures, six more of them, at charges of −2, −3 and −4, were relaxed in r²SCAN in a larger one too. No clearly lower state came of that. Each of three sites of Al had its own search through the charges. The numbers here are for the site Al2, on which the defect costs least in r²SCAN, to within 0.05 eV, at a charge of 0. Of the five sites that Al has, only three were calculated.", "The levels on the other sites are only for information, and are from r²SCAN's energies in the first supercell, counted from HSE06's valence-band top.", "Only the nearest neighbours are listed, so longer bonds may be left out.", "An element's sites are numbered in the order in which the structure lists them.", "Every value leaves out spin–orbit coupling, which in r²SCAN hardly changes the host's gap.", "The host was relaxed with its symmetry kept. On a coarser k-mesh that both codes took, VASP's gap with the supercell's PAW files differs from our DFT code's in HSE06 by −0.011 eV (−0.2%), and in DD-RSH-CAM by −0.051 eV (−0.8%). The conduction-band bottom is set by our DFT code's gap, so depths below it from VASP's cells would change by as much against VASP's own.", "DD-RSH-CAM's share of exact exchange comes from the electronic permittivity in r²SCAN, and wasn't made self-consistent. Fitted to the screening in the random-phase approximation on r²SCAN's bands, its inverse range is 1.42 Å⁻¹.", "The search can still miss a lower structure. In 91 settled defects of a random sample, twelve further random starting structures at each charge that they held lowered the least energy at some Fermi level by over 0.1 eV in 11, in r²SCAN's first supercell. The median of those falls was 0.4 eV (17% of the gap), and the largest 1.9 eV. Counting unstable charges too, 27 of 424 states fell by over 0.1 eV. This record's values include no such further random structures.", "To scale any error here, 0.1 eV is 1.9% of this crystal's gap in HSE06. The tests and other runs of ours that the methods' notes cite mostly used earlier builds of the programs."], "on r²SCAN": ["Aligned by the mean electrostatic potential, HSE06's valence-band top lies 0.62 eV below r²SCAN's, and its conduction-band bottom 0.05 eV above r²SCAN's, whose gap is 4.67 eV with the supercell's settings. Unless it is said below, a deep level stays put while those edges move, so its depth changes by that edge's shift.", "With r²SCAN, VASP also relaxed the states that are stable or nearly so in a larger supercell, of 128 atoms whose images lie 11.9 Å apart, and corrected them likewise. That changed their energies by +0.04 eV at +2, +0.07 eV at +1, +0.16 eV at 0, +0.15 eV at −1, +0.34 eV at −2, +0.55 eV at −3 and +0.70 eV at −4. The results include those changes, while the structures and the relaxation that follows a capture are the first cell's. Any other charge takes the change of the nearest one that was repeated. Counting from the valence-band top, the first cell alone gave (+2/+1) at 2.89 eV; (+1/0) at 2.95 eV; (0/−1) at 4.27 eV; (−1/−2) at 4.33 eV; (−2/−4) at 5.34 eV. A still larger cell might move (−1/−2) by up to as much again, either way.", "At a charge of +2, it has 4 N at 1.98 to 2.05 Å, where Al had 4 N at 1.87 to 1.95 Å. At a charge of +1, with one unpaired electron and 69% of the atoms' spin on two N and one Sb, it has 4 N at 2.05 to 2.25 Å, where Al had 4 N at 1.87 to 1.95 Å. At a charge of 0, it has 3 N at 2.09 to 2.18 Å, where Al had 4 N at 1.87 to 1.95 Å (of which 1 N is now 2.61 Å away). At a charge of −1, with one unpaired electron and 61% of the atoms' spin on one Sb and two N, it has 4 N at 2.21 to 2.51 Å, where Al had 4 N at 1.87 to 1.95 Å. At a charge of −2, it has 3 N at 2.20 to 2.42 Å, where Al had 4 N at 1.87 to 1.95 Å (of which 1 N is now 2.86 Å away), and lies 0.4 Å off the site.", "At a charge of −4 it or the atoms near it can rearrange, but the best such structure that was found misses being stable by 0.34 eV where it comes nearest: it has 2 N at 2.22 to 2.69 Å, where Al had 4 N at 1.87 to 1.95 Å (of which 2 N are now 2.75 to 3.04 Å away), and lies 0.5 Å off the site, and 3 N atoms have moved 0.7 to 0.9 Å away from the defect's site.", "These energies put the crystal 84 meV per atom above its competing phases of other formulas, so it is taken as level with them, which narrows the chemical potentials' range or fixes them.", "At a charge of +1 the defect can capture a hole from the valence-band top, which frees 2.92 eV. The atoms then move, by 1.9 amu^½ Å in mass-weighted distance, and give 1.03 eV to phonons, so the emission peaks at 1.89 eV. Of that relaxation, 0.21 eV is the correction for the cell's size, mostly for the ions' polarisation beyond it. The motion and its forces are only those within the cell. By the forces that set off that motion, the phonons' mean energy is 64 meV, and so the Huang–Rhys factor is 16. That makes the band 0.60 eV wide at half its height in the cold, and 0.66 eV at 300 K. The two states' parabolas cross 0.87 eV up, which is the classical barrier to capture without light. Any error in HSE06's gap passes into these energies. Stiff modes rule the phonons' mean energy, so the Huang–Rhys factor is a lower bound. The hole is taken from its band's edge, though by this method it first traps itself in this crystal, by 0.40 eV, which would lower the zero-phonon line by as much. In our tests of an earlier version of this method in GaN, emission peaks were 0.15 to 0.9 eV too low, or 4 to 26% of its gap.", "N₂ is taken as no richer than at 1000 K and 1 bar, and all else is at 0 K. With the Fermi level less than 0.83 eV above the valence-band top its energy is below zero, so it would form until it had pushed the Fermi level back. No growth is in equilibrium with so unstable a crystal. ", "The size correction reaches 2.0 eV in the first supercell, so the energy at a charge of −4 is less sure. The charge +1 is stable by only 0.06 eV, which is within this method's error, so it may not be stable at all. HSE06 often makes so wide a gap too narrow, by a few tenths of an eV or, in the widest, by over 2 eV, so levels may lie further from one edge or both than is given, and one just inside the true gap may be missed. The edges' error also passes into the formation energies of charged states, and of those with a shallow or localised carrier.", "The search was cut short on the side of more negative charges, so one that isn't counted may be stable near the conduction band.", "The chemical potentials rest on energies at 0 K in r²SCAN, by our DFT code, of the elements, the host and any competing phases, each relaxed within its symmetry and searched for lower magnetic states in small cells. Those phases were picked from lists of known and predicted crystals by earlier calculations and learned potentials' estimates, so one may have been missed. Unmeasured cells that seem to be only the host with a little of the guest weren't counted."], "on HSE06": ["Our DFT code then relaxed the perfect cell and seven of the defect's structures in HSE06, on the same lattice. The perfect cell's atoms moved by up to 0.01 Å, which gained 0.01 eV, and the defect's structures were given the same moves beforehand. The valence-band top and the gap of 5.35 eV are HSE06's by our DFT code for the crystal's own cell, whose atoms were relaxed likewise, but on a k-mesh and with its symmetry kept. That hardly changed the gap.", "At each structure's end our DFT code searched for a lower electronic state, with the net spin free. The atoms were held in that search, so it can miss a state that is lower only once they have moved. For the states that count it found none more than 0.03 eV lower.", "With r²SCAN, VASP also relaxed the states that are stable or nearly so in a larger supercell, of 128 atoms whose images lie 11.9 Å apart, and corrected them likewise. That changed their energies by +0.04 eV at +2, +0.07 eV at +1, +0.16 eV at 0, +0.15 eV at −1, +0.34 eV at −2, +0.55 eV at −3 and +0.70 eV at −4. HSE06 wasn't run in that cell, and its energies at those charges are given the same changes. A still larger cell might move a level by up to as much again, either way. Any other charge takes the change of the nearest one that was repeated.", "As the Fermi level rises through the gap, the defect's charge goes from +2 to 0, then −1, then −2. (+2/0) lies 2.99 eV above the valence-band top and 2.36 eV below the conduction-band bottom. It takes more than one electron at once, but there the charge +1 lies 0.05 eV higher, so near that a negative U isn't shown. (0/−1) lies 4.27 eV above the valence-band top and 1.07 eV below the conduction-band bottom. (−1/−2) lies 4.36 eV above the valence-band top and 0.99 eV below the conduction-band bottom.", "Counting from the valence-band top, the study from r²SCAN's energies, in the same gap, has (+2/+1) at 2.92 eV; (+1/0) at 3.04 eV; (0/−1) at 4.26 eV; (−1/−2) at 4.52 eV.", "At a charge of +2, it has 4 N at 1.96 to 2.02 Å, where Al had 4 N at 1.88 to 1.95 Å. At a charge of 0, it has 3 N at 2.05 to 2.15 Å, where Al had 4 N at 1.88 to 1.95 Å (of which 1 N is now 2.69 Å away), and one N atom has moved 0.7 Å away from the defect's site. At a charge of −1, with one unpaired electron and 31% of the atoms' spin on one Sb, it has 4 N at 2.18 to 2.54 Å, where Al had 4 N at 1.88 to 1.95 Å. At a charge of −2, it has 3 N at 2.17 to 2.43 Å, where Al had 4 N at 1.88 to 1.95 Å (of which 1 N is now 2.86 Å away), and lies 0.4 Å off the site.", "At a charge of −4 it can rearrange, but the best such structure that was found misses being stable by 0.08 eV where it comes nearest: it has 2 N at 2.23 to 2.69 Å, where Al had 4 N at 1.88 to 1.95 Å (of which 2 N are now 2.74 to 3.02 Å away), and lies 0.5 Å off the site, and 4 N atoms have moved 0.7 to 0.9 Å away from the defect's site.", "The defect's own relaxation in HSE06 gained 0.03 eV at +2, 0.01 eV at +1, 0.04 eV at 0, 0.01 eV at −1, 0.02 eV at −2, 0.02 eV at −3 and 0.01 eV at −4.", "The following capture's numbers are only for information, and aren't settled, since one of its two states isn't counted as stable. At a charge of 0 the defect can capture a hole from the valence-band top, which frees 2.94 eV. The atoms then move, by 2.1 amu^½ Å in mass-weighted distance, and give 0.92 eV to phonons, so the emission peaks at 2.02 eV. Of that relaxation, 0.25 eV is the correction for the cell's size, mostly for the ions' polarisation beyond it. The motion and its forces are only those within the cell. By the forces that set off that motion, the phonons' mean energy is 64 meV, and so the Huang–Rhys factor is 14. That makes the band 0.57 eV wide at half its height in the cold, and 0.62 eV at 300 K. The two states' parabolas cross 1.1 eV up, which is the classical barrier to capture without light. Any error in HSE06's gap passes into these energies. This capture is at the level (+1/0), 2.94 eV above the valence-band top and 2.41 eV below the conduction-band bottom. That isn't among the levels above, since the state at a charge of +1 misses being stable by 0.05 eV where it comes nearest. In that state, with one unpaired electron and 64% of the atoms' spin on two N and one Sb, it has 4 N at 2.02 to 2.26 Å, where Al had 4 N at 1.88 to 1.95 Å.", "The charge −1 is stable by only 0.05 eV, which is within this method's error, so it may not be stable at all. HSE06 often makes so wide a gap too narrow, by a few tenths of an eV or, in the widest, by over 2 eV, so levels may lie further from one edge or both than is given, and one just inside the true gap may be missed.", "The search was cut short on the side of more negative charges, so one that isn't counted may be stable near the conduction band."], "on DD-RSH-CAM": ["Our DFT code then relaxed the perfect cell and seven of the defect's structures in DD-RSH-CAM, on the same lattice. The perfect cell's atoms moved by up to 0.01 Å, which gained 0.01 eV, and the defect's structures were given the same moves beforehand. The valence-band top and the gap of 6.00 eV are DD-RSH-CAM's by our DFT code for the crystal's own cell, whose atoms were relaxed likewise, but on a k-mesh and with its symmetry kept. That hardly changed the gap. DD-RSH-CAM's share of exact exchange falls from 100% at short range to 22% at long range, which is the inverse of the crystal's electronic permittivity, and is half way between at 0.3 Å.", "At each structure's end our DFT code searched for a lower electronic state, with the net spin free. The atoms were held in that search, so it can miss a state that is lower only once they have moved. For the states that count it found none more than 0.03 eV lower.", "With r²SCAN, VASP also relaxed the states that are stable or nearly so in a larger supercell, of 128 atoms whose images lie 11.9 Å apart, and corrected them likewise. That changed their energies by +0.04 eV at +2, +0.07 eV at +1, +0.16 eV at 0, +0.15 eV at −1, +0.34 eV at −2, +0.55 eV at −3 and +0.70 eV at −4. DD-RSH-CAM wasn't run in that cell, and its energies at those charges are given the same changes. A still larger cell might move a level by up to as much again, either way. Any other charge takes the change of the nearest one that was repeated.", "As the Fermi level rises through the gap, the defect's charge goes from +2 to 0, then −1, then −2, then −4. (+2/0) lies 3.56 eV above the valence-band top and 2.44 eV below the conduction-band bottom. It takes more than one electron at once, but there the charge +1 lies 0.05 eV higher, so near that a negative U isn't shown. (0/−1) lies 4.82 eV above the valence-band top and 1.18 eV below the conduction-band bottom. (−1/−2) lies 4.91 eV above the valence-band top and 1.10 eV below the conduction-band bottom. (−2/−4) lies 5.91 eV above the valence-band top and 0.09 eV below the conduction-band bottom. It takes more than one electron at once, but there the charge −3 lies 0.09 eV higher, so near that a negative U isn't shown.", "Counting from the valence-band top, the study from r²SCAN's energies, in HSE06's gap of 5.3 eV, has (+2/+1) at 2.92 eV; (+1/0) at 3.04 eV; (0/−1) at 4.26 eV; (−1/−2) at 4.52 eV. That puts (+2/+1) 2.42 eV, (+1/0) 2.30 eV, (0/−1) 1.08 eV and (−1/−2) 0.83 eV below HSE06's conduction-band bottom.", "At a charge of +2, it has 4 N at 1.95 to 2.02 Å, where Al had 4 N at 1.87 to 1.96 Å. At a charge of 0, it has 3 N at 2.05 to 2.13 Å, where Al had 4 N at 1.87 to 1.96 Å (of which 1 N is now 2.73 Å away), and one N atom has moved 0.7 Å away from the defect's site. At a charge of −1, with one unpaired electron and 30% of the atoms' spin on one Sb, it has 4 N at 2.17 to 2.58 Å, where Al had 4 N at 1.87 to 1.96 Å. At a charge of −2, it has 3 N at 2.17 to 2.44 Å, where Al had 4 N at 1.87 to 1.96 Å (of which 1 N is now 2.88 Å away), and lies 0.4 Å off the site. At a charge of −4, it has 2 N at 2.22 to 2.70 Å, where Al had 4 N at 1.87 to 1.96 Å (of which 2 N are now 2.75 to 3.02 Å away), and lies 0.5 Å off the site, and 4 N atoms have moved 0.7 to 0.9 Å away from the defect's site.", "The defect's own relaxation in DD-RSH-CAM gained 0.04 eV at +2, 0.02 eV at +1, 0.07 eV at 0, 0.03 eV at −1, 0.02 eV at −2, 0.03 eV at −3 and 0.02 eV at −4.", "The following capture's numbers are only for information, and aren't settled, since one of its two states isn't counted as stable. At a charge of 0 the defect can capture a hole from the valence-band top, which frees 3.51 eV. The atoms then move, by 2.3 amu^½ Å in mass-weighted distance, and give 0.93 eV to phonons, so the emission peaks at 2.58 eV. Of that relaxation, 0.26 eV is the correction for the cell's size, mostly for the ions' polarisation beyond it. The motion and its forces are only those within the cell. By the forces that set off that motion, the phonons' mean energy is 65 meV, and so the Huang–Rhys factor is 14. That makes the band 0.58 eV wide at half its height in the cold, and 0.63 eV at 300 K. The two states' parabolas cross 1.8 eV up, which is the classical barrier to capture without light. Any error in DD-RSH-CAM's gap passes into these energies. This capture is at the level (+1/0), 3.51 eV above the valence-band top and 2.49 eV below the conduction-band bottom. That isn't among the levels above, since the state at a charge of +1 misses being stable by 0.05 eV where it comes nearest. In that state, with one unpaired electron and 65% of the atoms' spin on two N and one Sb, it has 4 N at 2.01 to 2.26 Å, where Al had 4 N at 1.87 to 1.96 Å.", "That near the conduction-band bottom, and at so high a charge, (−2/−4) may not lie in the gap at all, given the error of the correction for the cell's size. The search stops at a charge of −4, though the defect may have room for more electrons. So a level may be missing where the Fermi level is high.", "The charge −1 is stable by only 0.04 eV, which is within this method's error, so it may not be stable at all."]}, "run_times": ["HSE06 single point, with a search for lower states, in our DFT code, 2 runs (64 atoms): 113 to 167 s each on 8 vCPUs (AMD EPYC, Intel Xeon).", "HSE06 relaxation, with a search for lower states, in our DFT code, 8 runs (64 atoms): 65 to 728 s each on 8 vCPUs (AMD EPYC, Intel Xeon).", "HSE06 band edges of the host in our DFT code (16 atoms): 15 s on 16 vCPUs (AMD EPYC).", "HSE06 relaxation of the host's own cell in our DFT code (16 atoms): 73 s on 8 vCPUs (Intel Xeon).", "HSE06 band edges of the host in our DFT code (16 atoms): 43 s on 8 vCPUs (AMD EPYC).", "DD-RSH-CAM single point, with a search for lower states, in our DFT code, 2 runs (64 atoms): 198 to 316 s each on 8 vCPUs (AMD EPYC, Intel Xeon).", "DD-RSH-CAM relaxation, with a search for lower states, in our DFT code, 8 runs (64 atoms): 95 to 1,957 s each on 8 vCPUs (AMD EPYC, Intel Xeon).", "DD-RSH-CAM band edges of the host in our DFT code (16 atoms): 23 s on 16 vCPUs (AMD EPYC).", "DD-RSH-CAM relaxation of the host's own cell in our DFT code (16 atoms): 127 s on 8 vCPUs (Intel Xeon).", "DD-RSH-CAM band edges of the host in our DFT code (16 atoms): 192 s on 8 vCPUs (Intel Xeon).", "HSE06 single point of a reference in our DFT code, 2 runs (1 to 2 atoms): 12 to 39 s each on 8 vCPUs (AMD EPYC).", "r²SCAN single point, with a search for lower states, in our DFT code, 6 runs (64 atoms): 20 to 91 s each on 8 vCPUs (AMD EPYC, Intel Xeon).", "r²SCAN single point of a reference in our DFT code, 2 runs (1 to 2 atoms): 3 to 6 s each on 8 vCPUs (AMD EPYC).", "G₀W₀ of the host in our DFT code (16 atoms): 19 s on 16 vCPUs (AMD EPYC).", "G₀W₀ of a doped supercell in our DFT code, 3 runs (64 atoms): 76 to 102 s each on 16 vCPUs (AMD EPYC, Intel Xeon)."]}